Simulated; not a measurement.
{"formula": "Ca2VF8", "space_group": "C2/m", "property": "magnetic ground state among collinear orders", "method": {"name": "r²SCAN+U (U = 1 eV on V)", "program": "dft", "known_error": "On oxides and halides with a U in our tests, it told rightly whether a magnet has a net moment or is an antiferromagnet in 158 of 184, missed measured ordered moments by 0.3 μB on average, and gave an order to 10 of 11 that really have none. Its competing phases and elements may have used one too. Put on one zero, their energies agreed within 0.13 meV per atom in nine of ten, but about one magnetic run in fifty ended in another state."}, "notes": ["The moments are spins alone, and a site's is that within a sphere whose radius is about 0.4 of its atom's shortest bond.", "In our tests on five chlorides and bromides, the gap in r²SCAN with a U was up to 1.5 eV too narrow. We have tested no fluoride, whose gap may be several eV too narrow.", "A U can give moments to a compound with one d electron that really has none, as it does the metal SrVO₃, and VO₂, whose ions really pair."], "caution": "Some of these results are doubtful; see the notes after them.", "structure": {"cell": {"a": 9.479, "b": 7.186, "c": 4.497, "beta": 109.93}, "sites": [["Ca", "4i", 0.3414, 0, 0.6389], ["V", "2a", 0, 0, 0], ["F", "4i", 0.1178, 0, 0.7677], ["F", "4i", 0.4075, 0, 0.1899], ["F", "8j", 0.1288, 0.1796, 0.2631]], "relaxed_in": "r²SCAN+U (U = 1 eV on V)", "starting_structure": "a guess, made by putting other elements into another crystal's structure, and relaxing or resizing it with learned potentials"}, "values": {"magnetic_order": "ferromagnetic", "kind_of_order_is_decided_in_this_method": false, "net_moment_μB_per_formula_unit": 1.0, "magnetisation_T": 0.081, "site_moments_μB": {"V": 0.77}}, "ground_state": {"method": "r²SCAN+U", "program": "dft", "energy_above_hull_meV_per_atom": 0}, "notes_on_the_results": {"notes": ["The lowest orders that were compared lie within 1 meV per magnetic atom of each other, so in this method the crystal would order only below about 10 K, if at all, unless other pairs of spins couple more strongly.", "The magnetic order is undecided, since the lowest states are too close to rank with confidence. One of them has opposed spins and no net moment, and the values are for another.", "This is the lowest state found from seven collinear starts. With the full k-points, and relaxed only where that promised a gain, the best other state, in which the share of V–V pairs that are opposed is none at 4.50 Å and half at 5.95 Å, lies within 0.1 meV per V of it.", "The electrons with a U may settle in several states, and this is the lowest that a search found in this cell."]}}